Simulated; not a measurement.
{"what": "The passage of one O₂ molecule from the gas through monolayer h-BN with a four-atom hole (one N and its three neighbours) whose 6 rim atoms are replaced by O.", "series": ["Gases through monolayer h-BN with a four-atom hole (one N and its three neighbours) whose 6 rim atoms are replaced by O (the gas changes)", "O₂ through openings in monolayer h-BN (the opening changes)"], "method": "Plane-wave PAW DFT in VASP 6.6.1, with Gaussian smearing of 0.01 eV, and a correction of the energy for the cell's dipole. Structures, and every value that names no other method, are from r²SCAN+rVV10 on Γ alone, at its own lattice constant. Structures, paths and vibrations are on quicker settings (450 eV, coarser grids and softer datasets), and the values under energies are single points at 500 eV. At each minimum and top the next lower total moment was tried too. So was the next higher, if the free guest and the empty sheet have that much, if moments were opposed, or if the gap for turning a spin was under 1.2 eV. Where a low-lying state had two or more unpaired electrons on separate atoms, one start with those opposed was tried as well. The values of HSE06+D3(BJ), rev-vdW-DF2, RPBE+D3(0) are single points at those structures, from r²SCAN+rVV10's lowest spin state and any of another total within 0.4 eV, and not their own minima or saddles. D3 is added by the library dftd3, with no three-body term. The periodic cell is neutral, with one guest, and the sheet free-standing, with no substrate or field. Spin is collinear, with no spin–orbit coupling. Energies are static, with no zero-point or thermal terms, except where they say so.", "search": "The learned potential PET-MAD-S 1.6 proposed the structures. It relaxed the gas from 36 random places and turns within the sheet, each at a fixed height and within 2.7 Å of the defect's middle, and from ten above it. From 1 of the lowest of those in which the gas and the sheet stayed whole, it pulled the gas out to both sides, which gave 1 whole way through. r²SCAN+rVV10 followed the lowest from end to end, by our own optimiser: each image was relaxed across the path, with a spring to its proposed place, and the saddles of any highest humps were then converged with no spring. A saddle's order was tested only in the gas's own vibrations. Minima were relaxed in r²SCAN+rVV10 with every atom free and the cell fixed. No way was tried on which the gas comes out in pieces or changes atoms with the sheet, and reactions weren't searched for, so a lower route or minimum may exist.", "lab_check": "This kind missed four of its five marks against measurements, in r²SCAN+rVV10, one of them only for want of two rates. The barriers out of bilayer silica's cage for Ar, Kr and Xe are 1% under, 11% over and 22% over those that we infer from release temperatures on Ru (Zhong et al., Adv. Funct. Mater. 29, 1806583), so their rise from Ar to Xe is 57% too steep. Ten wells on graphene are 19% deeper in all than values scaled from graphite's, and neon's twice as deep. Three wells' heights are within 4%. Of twelve measured limits on rates through perfect sheets, ten are met, and for two we have no rate. We found no measured barrier for a known vacancy, boundary or hole, so those are unchecked.", "known_errors": "The search can miss a lower path or minimum. Eight random cases were searched again, harder and from another seed: seven gave the same within 2 meV, and one a top 16% higher. In cells 1.8 times as large, three cases on graphene and h-BN had tops and wells within 7%. The other functionals are at the main one's lattice constant, so part of their spread is strain. In graphene and h-BN, RPBE gains about 0.8 eV for each Å by which the sheet's bonds lengthen in all, which can be most of a low barrier, and rev-vdW-DF2 a third of that. On the chalcogenides that turns the relaxations' noise into up to 0.01 eV, or all of helium's well. ", "definitions": "Energies count from the free, relaxed gas and the empty sheet, unless they say otherwise. The path runs from above the sheet to below it. A height is that of the gas's centre of mass over the sheet's middle plane, as that lies about the opening. A well is a minimum in which the gas is whole, and none of its atoms lies within 1.2 times their covalent radii's sum of one of the sheet's. A minimum that fails that test counts as bonded, but for a noble gas's. The energy that is simply called the well's is that of the lowest before the path's first hump, or where the faces are alike, of any deeper one after its last, whose mirror image would come first. One within the opening is any between the first and last humps, and can lie outside the sheet. The contacts are the shortest, and the tightest for the atoms' covalent radii, and needn't be whole shells. An element's widening is the mean move, away from the gas and within the sheet's plane, of its atom that is nearest to the gas and any up to 0.3 Å further. A tilt is the angle of the molecule's axis from the upward normal.", "empty_sheet": {"cell": "B33O6N29", "lattice_constant_A": 2.498, "faces_are_alike": true, "widest_straight_channel_radius_to_the_nuclei_A": 2.55, "buckling_A": 0.01, "cell_moment_muB": 0, "gap_between_the_cells_levels_at_Γ_eV": {"r²SCAN+rVV10": 5.37, "HSE06+D3(BJ)": 5.85}, "about": "It was relaxed from the lowest form that an earlier search, in our DFT code, had found from starts near the plain cut. One whose atoms have hopped to other sites could be lower.", "largest_move_as_the_opening_relaxed_A": 0.1}, "free_gas": {"bonds_A": ["O–O 1.223"], "moment_muB": {"r²SCAN+rVV10": 2.0, "HSE06+D3(BJ)": 2.0, "rev-vdW-DF2": 2.0, "RPBE+D3(0)": 2.0}}, "energies": {"top_over_the_free_gas_eV": {"r²SCAN+rVV10": 0.37, "HSE06+D3(BJ)": 0.57, "rev-vdW-DF2": 0.55, "RPBE+D3(0)": 0.78}, "well_over_the_free_gas_eV": {"r²SCAN+rVV10": -0.148, "HSE06+D3(BJ)": -0.089, "rev-vdW-DF2": -0.116, "RPBE+D3(0)": -0.088}, "top_over_the_well_eV": {"r²SCAN+rVV10": 0.52, "HSE06+D3(BJ)": 0.66, "rev-vdW-DF2": 0.66, "RPBE+D3(0)": 0.87}}, "agreement": {"top_over_the_free_gas": "The 4 functionals span 0.41 eV (111% of r²SCAN+rVV10's value), and agree on the sign.", "well_over_the_free_gas": "The 4 functionals span 0.060 eV (41% of r²SCAN+rVV10's value), and agree on the sign.", "note": "At the top the sheet's bonds are 0.13 Å shorter in all than when it is empty. By a fit across our cases, that alone raises RPBE+D3(0)'s value by about 0.1 eV, as the sheet isn't at its own lattice constant, so the spread here isn't that of the fully relaxed methods."}, "the_gas's_vibrations_per_cm": {"about": "Harmonic, with the sheet held still, and negative where imaginary. Those under about 100 are within the noise.", "free": [1645], "at_the_top": [204, 209, 235, 243, 1662], "along_the_path": -86}, "what_zero_point_energy_would_add_to_the_top_eV": 0.056, "rates": {"about": "Passages a second through one opening, from the gas at 1 bar, by harmonic transition-state theory with no tunnelling: the prefactor times exp(−top/kT). The prefactor has the ideal gas's free energy, and its vibrations and zero-point energy, free and at the top, with the sheet held still and soft or imaginary modes taken as at least 50 cm⁻¹. It counts one saddle, however many alike there are, and assumes that the opening is empty, so it's rough, by a factor of ten or more. A method whose rate would exceed that at which the gas arrives at the channel is left out.", "at_25_C": {"the_gas's_entropy_J_per_mol_K": 205, "log10_of_arrivals_per_s": 8.7, "log10_of_the_prefactor_per_s": 3.8, "log10_of_the_rate_per_s": {"r²SCAN+rVV10": -2.4, "HSE06+D3(BJ)": -5.8, "rev-vdW-DF2": -5.4, "RPBE+D3(0)": -9.3}, "spread_in_decades": 6.9}, "at_400_C": {"the_gas's_entropy_J_per_mol_K": 230, "log10_of_arrivals_per_s": 8.6, "log10_of_the_prefactor_per_s": 4.5, "log10_of_the_rate_per_s": {"r²SCAN+rVV10": 1.7, "HSE06+D3(BJ)": 0.2, "rev-vdW-DF2": 0.3, "RPBE+D3(0)": -1.4}, "spread_in_decades": 3.1}}, "well_before_the_top": {"height_A": 2.24, "from_the_axis_A": 0.39, "tilt_degrees": 61, "own_bonds_A": ["O–O 1.223"], "closest_contacts_A": ["O to B 3.24", "O to O 3.11", "O to O 3.12", "O to O 3.13", "O to O 3.13", "O to O 3.19"], "bader_charge_e": -0.01, "largest_move_of_a_sheet_atom_A": 0.05, "cell_moment_muB": {"r²SCAN+rVV10": 2.0, "HSE06+D3(BJ)": 2.0, "rev-vdW-DF2": 2.0, "RPBE+D3(0)": 2.0}, "gap_between_the_cells_levels_at_Γ_eV": {"r²SCAN+rVV10": 2.78, "HSE06+D3(BJ)": 4.05}}, "top_of_the_path": {"height_A": 0.01, "from_the_axis_A": 0.01, "tilt_degrees": 3, "own_bonds_A": ["O–O 1.218"], "closest_contacts_A": ["O to O 2.64", "O to O 2.64", "O to O 2.65", "O to O 2.65", "O to O 2.65", "O to O 2.65"], "bader_charge_e": -0.02, "widening_A": {"O": 0.03}, "largest_move_of_a_sheet_atom_A": 0.13, "cell_moment_muB": {"r²SCAN+rVV10": 2.0, "HSE06+D3(BJ)": 2.0, "rev-vdW-DF2": 2.0, "RPBE+D3(0)": 2.0}, "gap_between_the_cells_levels_at_Γ_eV": {"r²SCAN+rVV10": 3.25, "HSE06+D3(BJ)": 5.01}, "energy_of_deforming_the_sheet_alone_eV": 0.03}, "path": {"about": "In r²SCAN+rVV10 on the quicker settings, with the smearing's entropy. Here energies count from the first image, in which the gas is already near the sheet, at about -0.07 eV from the free gas. The images include the saddles that were climbed. The others are only roughly relaxed, on springs, and can lie a few per cent over those. Of two humps that mirror each other only one was climbed.", "images_height_A": [3.37, 2.84, 2.32, 1.87, 1.56, 1.08, 0.53, 0.01, -0.51, -1.06, -1.51, -1.85, -2.32, -2.84, -3.37], "images_eV": [0.0, -0.04, -0.08, -0.05, 0.06, 0.23, 0.38, 0.44, 0.38, 0.23, 0.08, -0.04, -0.08, -0.04, 0.0], "images_tilt_degrees": [67, 67, 69, 52, 21, 1, 0, 3, 1, 2, 24, 53, 66, 63, 68], "images_cell_moment_muB": [2.0, 2.0, 2.0, 2.0, 2.0, 2.0, 2.0, 2.0, 2.0, 2.0, 2.0, 2.0, 2.0, 2.0, 2.0], "saddles": [{"height_A": 0.01, "eV": 0.44}]}, "structures": {"about": "Cartesian positions in Å, from r²SCAN+rVV10, of the guest and then of 24 of the sheet's atoms about its way.", "cell": [[14.99, 0.0, 0.0], [-7.495, 12.982, 0.0], [0.0, 0.0, 14.0]], "empty": ["B -2.44 2.88 0.00", "O -1.20 2.25 0.00", "B 1.27 -3.55 0.00", "N 2.50 -4.32 0.00", "O 1.35 -2.17 0.00", "O 2.55 -0.08 0.00", "B 0.00 2.92 0.00", "O 1.20 2.25 0.00", "N 0.00 4.36 0.00", "B 2.53 -1.46 0.00", "N 3.77 -2.18 0.00", "B 3.71 0.67 0.00", "N 4.99 -0.01 0.00", "B 2.44 2.88 0.00", "N 3.69 2.13 0.00", "N 2.49 4.33 0.00", "N -3.77 -2.18 0.00", "B -3.71 0.67 0.00", "O -2.55 -0.08 0.00", "N -3.69 2.13 0.00", "B -1.27 -3.55 0.00", "N 0.00 -4.26 0.00", "B -2.53 -1.46 0.00", "O -1.35 -2.17 0.00"], "well_before_the_top": ["O 0.79 -0.47 2.51", "O -0.14 0.05 1.92", "B -2.44 2.88 -0.01", "O -1.20 2.25 -0.01", "B 1.27 -3.55 -0.03", "N 2.50 -4.32 -0.01", "O 1.35 -2.17 -0.05", "O 2.55 -0.09 -0.05", "B 0.00 2.92 0.00", "O 1.20 2.25 0.00", "N 0.00 4.36 0.02", "B 2.53 -1.46 -0.03", "N 3.77 -2.18 0.00", "B 3.71 0.67 -0.02", "N 4.99 -0.01 0.00", "B 2.44 2.88 0.00", "N 3.69 2.13 -0.01", "N 2.49 4.33 0.02", "N -3.77 -2.18 0.01", "B -3.71 0.67 -0.02", "O -2.55 -0.09 -0.04", "N -3.69 2.13 -0.02", "B -1.27 -3.55 -0.02", "N 0.00 -4.25 -0.03", "B -2.53 -1.46 -0.02", "O -1.35 -2.17 -0.03"], "top_of_the_path": ["O 0.03 0.01 0.59", "O -0.02 -0.01 -0.63", "B -2.44 2.89 -0.02", "O -1.21 2.28 -0.08", "B 1.28 -3.56 -0.02", "N 2.51 -4.33 0.01", "O 1.37 -2.19 -0.08", "O 2.58 -0.09 -0.13", "B 0.00 2.94 -0.08", "O 1.21 2.28 -0.13", "N 0.00 4.37 -0.03", "B 2.54 -1.47 -0.08", "N 3.78 -2.18 -0.03", "B 3.72 0.67 -0.10", "N 5.00 -0.01 -0.05", "B 2.44 2.89 -0.10", "N 3.69 2.13 -0.10", "N 2.49 4.33 -0.05", "N -3.78 -2.18 0.07", "B -3.72 0.67 0.05", "O -2.58 -0.09 0.09", "N -3.69 2.13 0.01", "B -1.28 -3.56 0.05", "N 0.00 -4.26 0.01", "B -2.54 -1.47 0.09", "O -1.37 -2.18 0.09"]}, "run_times": ["r²SCAN+rVV10 relaxations of the perfect sheet's unit in VASP, at eight lattice constants (2 atoms): 412 s on 8 vCPUs (AMD EPYC).", "r²SCAN+rVV10 relaxation in VASP, with any trials of other spin states, 5 runs (68 to 70 atoms): 237 to 6,810 s each on 16 vCPUs (AMD EPYC, Intel Xeon).", "r²SCAN+rVV10 relaxation in VASP, with any trials of other spin states (2 atoms): 500 s on 8 vCPUs (AMD EPYC).", "a search for resting places and paths, by the learned potential PET-MAD-S 1.6 (70 atoms): 437 s on 8 vCPUs (AMD EPYC).", "r²SCAN+rVV10 relaxation of one image across its path, in VASP, 15 runs (70 atoms): 661 to 1,895 s each on 16 vCPUs (AMD EPYC, Intel Xeon).", "r²SCAN+rVV10 search for a saddle in VASP, with the guest's vibrations and any trials of other spin states there (70 atoms): 6,653 s on 16 vCPUs (Intel Xeon).", "single points in VASP, with any trials of other spin states, by r²SCAN+rVV10, rev-vdW-DF2, RPBE+D3(0), 3 runs (68 to 70 atoms): 576 to 1,529 s each on 16 vCPUs (AMD EPYC, Intel Xeon).", "single points in VASP, with any trials of other spin states, by r²SCAN+rVV10, HSE06+D3(BJ), 3 runs (68 to 70 atoms): 384 to 676 s each on 32 vCPUs (AMD EPYC, Intel Xeon).", "single points in VASP, with any trials of other spin states, by r²SCAN+rVV10 (68 atoms): 155 s on 16 vCPUs (Intel Xeon).", "the guest's vibrations by finite differences, in r²SCAN+rVV10, in VASP (2 atoms): 1,235 s on 8 vCPUs (AMD EPYC).", "single points in VASP, with any trials of other spin states, by r²SCAN+rVV10, rev-vdW-DF2, RPBE+D3(0) (2 atoms): 375 s on 8 vCPUs (AMD EPYC).", "single points in VASP, with any trials of other spin states, by r²SCAN+rVV10, HSE06+D3(BJ) (2 atoms): 446 s on 8 vCPUs (AMD EPYC).", "single points in VASP, with any trials of other spin states, by r²SCAN+rVV10 (2 atoms): 155 s on 8 vCPUs (AMD EPYC)."]}